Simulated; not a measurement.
{"series": "On surfaces of GaF₃, SiHCl(CH₃)₂ hands one Cl to a metal atom, and leaves with one of the surface's halogen atoms", "what_changes": "the face or the site", "about": "These values are gathered from the members' own records, and the series may have further members that aren't given here. A pair of members is compared in the methods that have both. The methods disagree on it if two put it in opposite orders, each by more than any stated margin, and it's otherwise too close to tell if one is within that margin. Signs are counted likewise. A percentage is null where the mean size is within the margin. Agreement between methods doesn't show that they're right.", "quantities": [{"quantity": "the barrier from the lowest earlier minimum on the surface to the saddle, in eV", "methods_and_checks": ["A model of a step in thermal atomic layer etching. Materials and reagents are varied systematically, so this pair needn't be a known or workable etch. A star marks what is bound to the surface. Each gas is the one written molecule, though some would condense or form dimers, as those of Al and Ga do strongly. Plane-wave PAW DFT on slabs in the DFT code, with no zero-point terms. A learned potential proposed the structures, r²SCAN+rVV10 converged them, and any other method is a single point on those. This sort missed our check against the temperatures at which chlorosilanes begin to exchange Cl for F on fluoride powders, which tests only an order. Over 14 cases, the path's highest point over the free reagent in r²SCAN+rVV10 put 16 of 22 like pairs (73%) in the measured order, where the mark was 75% and chance gives 50%. No other reagent or sort of surface was tested. Si(CH₃)₄, which doesn't react, lay above SiCl₄ on 5 of the 5 fluorides that have both values, where the mark was 5 of 6. No single step's measured barrier was found. RPBE has no dispersion term, so can put a state that dispersion binds, as it does a large adsorbed molecule, far too high. The methods' agreement is therefore also counted without it. A search with twice the effort and another seed led DFT to a highest saddle or a product over 0.1 eV lower in 8 of 28 repeated cases (by up to 1.19 eV), and to another sort of outcome in 3. On bare oxides alone, it found a lower one in 4 of 7. "], "members": [{"member": "GaF₃(01-12) at its fivefold site", "note": "F* + SiHCl(CH₃)₂ → Cl* + SiHF(CH₃)₂. Si goes to a terminal F that isn't bonded to that Ga atom. Once the gas had left, the ligand moved to another atom.", "r²SCAN+rVV10": 0.49, "HSE06-D3(BJ)": 0.5, "rev-vdW-DF2": 0.47, "RPBE": 0.53, "ωB97M-V": 0.48}, {"member": "GaF₃(01-12) at its sixfold site", "note": "F* + SiHCl(CH₃)₂ → Cl* + SiHF(CH₃)₂. Si goes to a terminal F of the same Ga atom. DFT also followed a path whose top lies 0.61 eV lower. Its own record lists a doubt.", "r²SCAN+rVV10": 0.96, "HSE06-D3(BJ)": 0.96, "rev-vdW-DF2": 0.87, "RPBE": 0.78, "ωB97M-V": 0.84}, {"member": "amorphous GaF₃", "note": "F* + SiHCl(CH₃)₂ → Cl* + SiHF(CH₃)₂. Si goes to a terminal F of the same Ga atom. Its own record lists a doubt.", "r²SCAN+rVV10": 0.27, "HSE06-D3(BJ)": 0.26, "rev-vdW-DF2": 0.25, "RPBE": 0.42, "ωB97M-V": 0.25}], "agreement": {"margin": 0.03, "all methods but RPBE": {"on_each_member's_sign": {"agree": 3, "disagree": 0}, "on_each_pair's_order": {"agree": 3, "disagree": 0}}, "all methods": {"on_each_member's_sign": {"agree": 3, "disagree": 0}, "on_each_pair's_order": {"agree": 3, "disagree": 0}}, "HSE06-D3(BJ) against r²SCAN+rVV10": {"on_each_member's_sign": {"agree": 3, "disagree": 0}, "on_each_pair's_order": {"agree": 3, "disagree": 0}, "mean_difference": 0.0, "mean_absolute_difference_as_percent_of_the_mean_size": 1.2, "mean_absolute_difference_in_changes_between_members_as_percent_of_their_mean_size": 2.9}, "rev-vdW-DF2 against r²SCAN+rVV10": {"on_each_member's_sign": {"agree": 3, "disagree": 0}, "on_each_pair's_order": {"agree": 3, "disagree": 0}, "mean_difference": -0.0433, "mean_absolute_difference_as_percent_of_the_mean_size": 7.6, "mean_absolute_difference_in_changes_between_members_as_percent_of_their_mean_size": 10.1}, "ωB97M-V against r²SCAN+rVV10": {"on_each_member's_sign": {"agree": 3, "disagree": 0}, "on_each_pair's_order": {"agree": 3, "disagree": 0}, "mean_difference": -0.05, "mean_absolute_difference_as_percent_of_the_mean_size": 8.7, "mean_absolute_difference_in_changes_between_members_as_percent_of_their_mean_size": 15.9}, "RPBE against r²SCAN+rVV10": {"on_each_member's_sign": {"agree": 3, "disagree": 0}, "on_each_pair's_order": {"agree": 3, "disagree": 0}, "mean_difference": 0.00333, "mean_absolute_difference_as_percent_of_the_mean_size": 21.5, "mean_absolute_difference_in_changes_between_members_as_percent_of_their_mean_size": 47.8}}}, {"quantity": "the largest rise on the whole way from the reactants to the products, any desorption included, in eV", "methods_and_checks": ["A model of a step in thermal atomic layer etching. Materials and reagents are varied systematically, so this pair needn't be a known or workable etch. A star marks what is bound to the surface. Each gas is the one written molecule, though some would condense or form dimers, as those of Al and Ga do strongly. Plane-wave PAW DFT on slabs in the DFT code, with no zero-point terms. A learned potential proposed the structures, r²SCAN+rVV10 converged them, and any other method is a single point on those. This sort missed our check against the temperatures at which chlorosilanes begin to exchange Cl for F on fluoride powders, which tests only an order. Over 14 cases, the path's highest point over the free reagent in r²SCAN+rVV10 put 16 of 22 like pairs (73%) in the measured order, where the mark was 75% and chance gives 50%. No other reagent or sort of surface was tested. Si(CH₃)₄, which doesn't react, lay above SiCl₄ on 5 of the 5 fluorides that have both values, where the mark was 5 of 6. No single step's measured barrier was found. RPBE has no dispersion term, so can put a state that dispersion binds, as it does a large adsorbed molecule, far too high. The methods' agreement is therefore also counted without it. A search with twice the effort and another seed led DFT to a highest saddle or a product over 0.1 eV lower in 8 of 28 repeated cases (by up to 1.19 eV), and to another sort of outcome in 3. On bare oxides alone, it found a lower one in 4 of 7. "], "members": [{"member": "GaF₃(01-12) at its fivefold site", "note": "F* + SiHCl(CH₃)₂ → Cl* + SiHF(CH₃)₂. Si goes to a terminal F that isn't bonded to that Ga atom. Once the gas had left, the ligand moved to another atom. In r²SCAN+rVV10 it is the leaving molecule's desorption (with any later settling of the surface), after the exchange, from the most strongly bound state that a separate search found, into which no path was calculated. Along the path alone it's 0.80 eV.", "r²SCAN+rVV10": 1.45, "HSE06-D3(BJ)": 1.3, "rev-vdW-DF2": 1.18, "RPBE": 0.53, "ωB97M-V": 1.41}, {"member": "GaF₃(01-12) at its sixfold site", "note": "F* + SiHCl(CH₃)₂ → Cl* + SiHF(CH₃)₂. Si goes to a terminal F of the same Ga atom. DFT also followed a path whose top lies 0.61 eV lower. In r²SCAN+rVV10 it is the leaving molecule's desorption (with any later settling of the surface), after the exchange, from the most strongly bound state that a separate search found, into which no path was calculated. Along the path alone it's 1.35 eV. Its own record lists a doubt.", "r²SCAN+rVV10": 1.45, "HSE06-D3(BJ)": 1.31, "rev-vdW-DF2": 1.19, "RPBE": 0.78, "ωB97M-V": 1.42}, {"member": "amorphous GaF₃", "note": "F* + SiHCl(CH₃)₂ → Cl* + SiHF(CH₃)₂. Si goes to a terminal F of the same Ga atom. In r²SCAN+rVV10 it is the leaving molecule's desorption (with any later settling of the surface), after the exchange, from the most strongly bound state that a separate search found, into which no path was calculated. Along the path alone it's 0.56 eV. Its own record lists a doubt.", "r²SCAN+rVV10": 0.67, "HSE06-D3(BJ)": 0.61, "rev-vdW-DF2": 0.48, "RPBE": 0.5, "ωB97M-V": 0.64}], "agreement": {"margin": 0.03, "all methods but RPBE": {"on_each_member's_sign": {"agree": 3, "disagree": 0}, "on_each_pair's_order": {"agree": 2, "disagree": 0, "too_close_to_tell": 1}}, "all methods": {"on_each_member's_sign": {"agree": 3, "disagree": 0}, "on_each_pair's_order": {"agree": 1, "disagree": 0, "too_close_to_tell": 2}}, "HSE06-D3(BJ) against r²SCAN+rVV10": {"on_each_member's_sign": {"agree": 3, "disagree": 0}, "on_each_pair's_order": {"agree": 2, "disagree": 0, "too_close_to_tell": 1}, "mean_difference": -0.117, "mean_absolute_difference_as_percent_of_the_mean_size": 9.8, "mean_absolute_difference_in_changes_between_members_as_percent_of_their_mean_size": 11.5}, "rev-vdW-DF2 against r²SCAN+rVV10": {"on_each_member's_sign": {"agree": 3, "disagree": 0}, "on_each_pair's_order": {"agree": 2, "disagree": 0, "too_close_to_tell": 1}, "mean_difference": -0.24, "mean_absolute_difference_as_percent_of_the_mean_size": 20.2, "mean_absolute_difference_in_changes_between_members_as_percent_of_their_mean_size": 10.3}, "ωB97M-V against r²SCAN+rVV10": {"on_each_member's_sign": {"agree": 3, "disagree": 0}, "on_each_pair's_order": {"agree": 2, "disagree": 0, "too_close_to_tell": 1}, "mean_difference": -0.0333, "mean_absolute_difference_as_percent_of_the_mean_size": 2.8, "mean_absolute_difference_in_changes_between_members_as_percent_of_their_mean_size": 1.3}, "RPBE against r²SCAN+rVV10": {"on_each_member's_sign": {"agree": 3, "disagree": 0}, "on_each_pair's_order": {"agree": 1, "disagree": 0, "too_close_to_tell": 2}, "mean_difference": -0.587, "mean_absolute_difference_as_percent_of_the_mean_size": 49.3, "mean_absolute_difference_in_changes_between_members_as_percent_of_their_mean_size": 96.2}}}, {"quantity": "the saddle's energy from the gas, in eV", "methods_and_checks": ["A model of a step in thermal atomic layer etching. Materials and reagents are varied systematically, so this pair needn't be a known or workable etch. A star marks what is bound to the surface. Each gas is the one written molecule, though some would condense or form dimers, as those of Al and Ga do strongly. Plane-wave PAW DFT on slabs in the DFT code, with no zero-point terms. A learned potential proposed the structures, r²SCAN+rVV10 converged them, and any other method is a single point on those. This sort missed our check against the temperatures at which chlorosilanes begin to exchange Cl for F on fluoride powders, which tests only an order. Over 14 cases, the path's highest point over the free reagent in r²SCAN+rVV10 put 16 of 22 like pairs (73%) in the measured order, where the mark was 75% and chance gives 50%. No other reagent or sort of surface was tested. Si(CH₃)₄, which doesn't react, lay above SiCl₄ on 5 of the 5 fluorides that have both values, where the mark was 5 of 6. No single step's measured barrier was found. RPBE has no dispersion term, so can put a state that dispersion binds, as it does a large adsorbed molecule, far too high. The methods' agreement is therefore also counted without it. A search with twice the effort and another seed led DFT to a highest saddle or a product over 0.1 eV lower in 8 of 28 repeated cases (by up to 1.19 eV), and to another sort of outcome in 3. On bare oxides alone, it found a lower one in 4 of 7. "], "members": [{"member": "GaF₃(01-12) at its fivefold site", "note": "F* + SiHCl(CH₃)₂ → Cl* + SiHF(CH₃)₂. Si goes to a terminal F that isn't bonded to that Ga atom. Once the gas had left, the ligand moved to another atom.", "r²SCAN+rVV10": -0.68, "HSE06-D3(BJ)": -0.55, "rev-vdW-DF2": -0.49, "RPBE": 0.5, "ωB97M-V": -0.66}, {"member": "GaF₃(01-12) at its sixfold site", "note": "F* + SiHCl(CH₃)₂ → Cl* + SiHF(CH₃)₂. Si goes to a terminal F of the same Ga atom. DFT also followed a path whose top lies 0.61 eV lower. Its own record lists a doubt.", "r²SCAN+rVV10": -0.26, "HSE06-D3(BJ)": -0.14, "rev-vdW-DF2": -0.16, "RPBE": 0.66, "ωB97M-V": -0.27}, {"member": "amorphous GaF₃", "note": "F* + SiHCl(CH₃)₂ → Cl* + SiHF(CH₃)₂. Si goes to a terminal F of the same Ga atom. Its own record lists a doubt.", "r²SCAN+rVV10": -0.38, "HSE06-D3(BJ)": -0.29, "rev-vdW-DF2": -0.28, "RPBE": 0.5, "ωB97M-V": -0.35}], "agreement": {"margin": 0.03, "all methods but RPBE": {"on_each_member's_sign": {"agree": 3, "disagree": 0}, "on_each_pair's_order": {"agree": 3, "disagree": 0}}, "all methods": {"on_each_member's_sign": {"agree": 0, "disagree": 3}, "on_each_pair's_order": {"agree": 2, "disagree": 0, "too_close_to_tell": 1}}, "HSE06-D3(BJ) against r²SCAN+rVV10": {"on_each_member's_sign": {"agree": 3, "disagree": 0}, "on_each_pair's_order": {"agree": 3, "disagree": 0}, "mean_difference": 0.113, "mean_absolute_difference_as_percent_of_the_mean_size": 25.8, "mean_absolute_difference_in_changes_between_members_as_percent_of_their_mean_size": 9.5}, "rev-vdW-DF2 against r²SCAN+rVV10": {"on_each_member's_sign": {"agree": 3, "disagree": 0}, "on_each_pair's_order": {"agree": 3, "disagree": 0}, "mean_difference": 0.13, "mean_absolute_difference_as_percent_of_the_mean_size": 29.5, "mean_absolute_difference_in_changes_between_members_as_percent_of_their_mean_size": 21.4}, "ωB97M-V against r²SCAN+rVV10": {"on_each_member's_sign": {"agree": 3, "disagree": 0}, "on_each_pair's_order": {"agree": 3, "disagree": 0}, "mean_difference": 0.0133, "mean_absolute_difference_as_percent_of_the_mean_size": 4.5, "mean_absolute_difference_in_changes_between_members_as_percent_of_their_mean_size": 9.5}, "RPBE against r²SCAN+rVV10": {"on_each_member's_sign": {"agree": 0, "disagree": 3}, "on_each_pair's_order": {"agree": 2, "disagree": 0, "too_close_to_tell": 1}, "mean_difference": 0.993, "mean_absolute_difference_as_percent_of_the_mean_size": 225.8, "mean_absolute_difference_in_changes_between_members_as_percent_of_their_mean_size": 71.4}}}, {"quantity": "the adsorption energy, in eV", "methods_and_checks": ["A model of a step in thermal atomic layer etching. Materials and reagents are varied systematically, so this pair needn't be a known or workable etch. A star marks what is bound to the surface. Each gas is the one written molecule, though some would condense or form dimers, as those of Al and Ga do strongly. Plane-wave PAW DFT on slabs in the DFT code, with no zero-point terms. A learned potential proposed the structures, r²SCAN+rVV10 converged them, and any other method is a single point on those. This sort missed our check against the temperatures at which chlorosilanes begin to exchange Cl for F on fluoride powders, which tests only an order. Over 14 cases, the path's highest point over the free reagent in r²SCAN+rVV10 put 16 of 22 like pairs (73%) in the measured order, where the mark was 75% and chance gives 50%. No other reagent or sort of surface was tested. Si(CH₃)₄, which doesn't react, lay above SiCl₄ on 5 of the 5 fluorides that have both values, where the mark was 5 of 6. No single step's measured barrier was found. RPBE has no dispersion term, so can put a state that dispersion binds, as it does a large adsorbed molecule, far too high. The methods' agreement is therefore also counted without it. A search with twice the effort and another seed led DFT to a highest saddle or a product over 0.1 eV lower in 8 of 28 repeated cases (by up to 1.19 eV), and to another sort of outcome in 3. On bare oxides alone, it found a lower one in 4 of 7. "], "members": [{"member": "GaF₃(01-12) at its fivefold site", "note": "F* + SiHCl(CH₃)₂ → Cl* + SiHF(CH₃)₂. Once the gas had left, the ligand moved to another atom.", "r²SCAN+rVV10": -1.17, "HSE06-D3(BJ)": -1.05, "rev-vdW-DF2": -0.97, "RPBE": -0.04, "ωB97M-V": -1.14}, {"member": "GaF₃(01-12) at its sixfold site", "note": "F* + SiHCl(CH₃)₂ → Cl* + SiHF(CH₃)₂. Its own record lists a doubt.", "r²SCAN+rVV10": -1.22, "HSE06-D3(BJ)": -1.1, "rev-vdW-DF2": -1.03, "RPBE": -0.12, "ωB97M-V": -1.11}, {"member": "amorphous GaF₃", "note": "F* + SiHCl(CH₃)₂ → Cl* + SiHF(CH₃)₂. Its own record lists a doubt.", "r²SCAN+rVV10": -0.65, "HSE06-D3(BJ)": -0.55, "rev-vdW-DF2": -0.53, "RPBE": 0.08, "ωB97M-V": -0.6}], "agreement": {"margin": 0.03, "all methods but RPBE": {"on_each_member's_sign": {"agree": 3, "disagree": 0}, "on_each_pair's_order": {"agree": 2, "disagree": 0, "too_close_to_tell": 1}}, "all methods": {"on_each_member's_sign": {"agree": 2, "disagree": 1}, "on_each_pair's_order": {"agree": 2, "disagree": 0, "too_close_to_tell": 1}}, "HSE06-D3(BJ) against r²SCAN+rVV10": {"on_each_member's_sign": {"agree": 3, "disagree": 0}, "on_each_pair's_order": {"agree": 3, "disagree": 0}, "mean_difference": 0.113, "mean_absolute_difference_as_percent_of_the_mean_size": 11.2, "mean_absolute_difference_in_changes_between_members_as_percent_of_their_mean_size": 3.5}, "rev-vdW-DF2 against r²SCAN+rVV10": {"on_each_member's_sign": {"agree": 3, "disagree": 0}, "on_each_pair's_order": {"agree": 3, "disagree": 0}, "mean_difference": 0.17, "mean_absolute_difference_as_percent_of_the_mean_size": 16.8, "mean_absolute_difference_in_changes_between_members_as_percent_of_their_mean_size": 14.0}, "ωB97M-V against r²SCAN+rVV10": {"on_each_member's_sign": {"agree": 3, "disagree": 0}, "on_each_pair's_order": {"agree": 2, "disagree": 0, "too_close_to_tell": 1}, "mean_difference": 0.0633, "mean_absolute_difference_as_percent_of_the_mean_size": 6.2, "mean_absolute_difference_in_changes_between_members_as_percent_of_their_mean_size": 14.0}, "RPBE against r²SCAN+rVV10": {"on_each_member's_sign": {"agree": 2, "disagree": 1}, "on_each_pair's_order": {"agree": 3, "disagree": 0}, "mean_difference": 0.987, "mean_absolute_difference_as_percent_of_the_mean_size": 97.4, "mean_absolute_difference_in_changes_between_members_as_percent_of_their_mean_size": 70.2}}}, {"quantity": "the reaction energy, in eV", "methods_and_checks": ["A model of a step in thermal atomic layer etching. Materials and reagents are varied systematically, so this pair needn't be a known or workable etch. A star marks what is bound to the surface. Each gas is the one written molecule, though some would condense or form dimers, as those of Al and Ga do strongly. Plane-wave PAW DFT on slabs in the DFT code, with no zero-point terms. A learned potential proposed the structures, r²SCAN+rVV10 converged them, and any other method is a single point on those. This sort missed our check against the temperatures at which chlorosilanes begin to exchange Cl for F on fluoride powders, which tests only an order. Over 14 cases, the path's highest point over the free reagent in r²SCAN+rVV10 put 16 of 22 like pairs (73%) in the measured order, where the mark was 75% and chance gives 50%. No other reagent or sort of surface was tested. Si(CH₃)₄, which doesn't react, lay above SiCl₄ on 5 of the 5 fluorides that have both values, where the mark was 5 of 6. No single step's measured barrier was found. RPBE has no dispersion term, so can put a state that dispersion binds, as it does a large adsorbed molecule, far too high. The methods' agreement is therefore also counted without it. A search with twice the effort and another seed led DFT to a highest saddle or a product over 0.1 eV lower in 8 of 28 repeated cases (by up to 1.19 eV), and to another sort of outcome in 3. On bare oxides alone, it found a lower one in 4 of 7. "], "members": [{"member": "GaF₃(01-12) at its fivefold site", "note": "F* + SiHCl(CH₃)₂ → Cl* + SiHF(CH₃)₂. Once the gas had left, the ligand moved to another atom. A first search with the ligand held on the reacting atom put it 0.2 eV higher in r²SCAN+rVV10.", "r²SCAN+rVV10": -0.6, "HSE06-D3(BJ)": -0.61, "rev-vdW-DF2": -0.6, "RPBE": -0.46, "ωB97M-V": -0.64}, {"member": "GaF₃(01-12) at its sixfold site", "note": "F* + SiHCl(CH₃)₂ → Cl* + SiHF(CH₃)₂. Its own record lists a doubt.", "r²SCAN+rVV10": -0.6, "HSE06-D3(BJ)": -0.61, "rev-vdW-DF2": -0.6, "RPBE": -0.46, "ωB97M-V": -0.64}, {"member": "amorphous GaF₃", "note": "F* + SiHCl(CH₃)₂ → Cl* + SiHF(CH₃)₂. Its own record lists a doubt.", "r²SCAN+rVV10": -0.75, "HSE06-D3(BJ)": -0.75, "rev-vdW-DF2": -0.74, "RPBE": -0.66, "ωB97M-V": -0.78}], "agreement": {"margin": 0.03, "all methods but RPBE": {"on_each_member's_sign": {"agree": 3, "disagree": 0}, "on_each_pair's_order": {"agree": 2, "disagree": 0, "too_close_to_tell": 1}}, "all methods": {"on_each_member's_sign": {"agree": 3, "disagree": 0}, "on_each_pair's_order": {"agree": 2, "disagree": 0, "too_close_to_tell": 1}}, "HSE06-D3(BJ) against r²SCAN+rVV10": {"on_each_member's_sign": {"agree": 3, "disagree": 0}, "on_each_pair's_order": {"agree": 2, "disagree": 0, "too_close_to_tell": 1}, "mean_difference": -0.00667, "mean_absolute_difference_as_percent_of_the_mean_size": 1.0, "mean_absolute_difference_in_changes_between_members_as_percent_of_their_mean_size": 6.7}, "rev-vdW-DF2 against r²SCAN+rVV10": {"on_each_member's_sign": {"agree": 3, "disagree": 0}, "on_each_pair's_order": {"agree": 2, "disagree": 0, "too_close_to_tell": 1}, "mean_difference": 0.00333, "mean_absolute_difference_as_percent_of_the_mean_size": 0.5, "mean_absolute_difference_in_changes_between_members_as_percent_of_their_mean_size": 6.7}, "ωB97M-V against r²SCAN+rVV10": {"on_each_member's_sign": {"agree": 3, "disagree": 0}, "on_each_pair's_order": {"agree": 2, "disagree": 0, "too_close_to_tell": 1}, "mean_difference": -0.0367, "mean_absolute_difference_as_percent_of_the_mean_size": 5.6, "mean_absolute_difference_in_changes_between_members_as_percent_of_their_mean_size": 6.7}, "RPBE against r²SCAN+rVV10": {"on_each_member's_sign": {"agree": 3, "disagree": 0}, "on_each_pair's_order": {"agree": 2, "disagree": 0, "too_close_to_tell": 1}, "mean_difference": 0.123, "mean_absolute_difference_as_percent_of_the_mean_size": 19.0, "mean_absolute_difference_in_changes_between_members_as_percent_of_their_mean_size": 33.3}}}]}